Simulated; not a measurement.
{"formula": "Ca3PtAl3", "space_group": "C2/m", "property": "relaxed structure and formation energy", "method": {"name": "r²SCAN", "program": "dft", "known_error": "On alloys and other crystals with few anions or none in our tests, it missed measured formation enthalpies by 0.05 eV per atom and volumes by 1.5% on average. Its competing phases and elements may have used any of our builds. Put on one zero, their energies agreed within 0.13 meV per atom in nine of ten, but about one magnetic run in fifty ended in another state."}, "notes": ["A learned potential took the relaxation's first steps, and DFT finished it. No distortion of lower symmetry was looked for, except any that an order of spins or orbitals brings, so the crystal may be unstable against one.", "The values with spin–orbit coupling rest on a further run, with no atom moved. All the others leave it out.", "The hull is built from a list of measured and predicted phases of these elements, in the same method. Most of those were relaxed by a learned potential and then loosely by DFT, which in a few left the potential's cell as it was.", "In our tests the cohesive energies of 22 transition metals missed by 0.4 eV per atom on average, and a compound carries its elements' errors in proportion.", "The states at the Fermi level are averaged over about 0.1 eV.", "A label such as Ca1 counts that element's sites, in the structure's order.", "The formation energy is relative to fcc Ca, fcc Pt and fcc Al.", "Our list of phases has no other structure of this formula, so none was compared."], "structure": {"cell": {"a": 11.484, "b": 4.139, "c": 15.406, "beta": 108.44}, "sites": [["Ca", "4i", 0.0094, 0, 0.3865], ["Ca", "4i", 0.1162, 0, 0.9213], ["Ca", "4i", 0.2489, 0, 0.2369], ["Pt", "4i", 0.2743, 0, 0.6187], ["Al", "4i", 0.3147, 0, 0.4637], ["Al", "4i", 0.4023, 0, 0.9223], ["Al", "4i", 0.46, 0, 0.7637]], "relaxed_in": "r²SCAN", "before_relaxation": {"source": "a calculated one from the Alexandria database", "space_group": "C2/m", "cell": {"a": 11.389, "b": 4.224, "c": 15.34, "beta": 108.51}, "sites": [["Ca", "4i", 0.0096, 0, 0.3857], ["Ca", "4i", 0.1152, 0, 0.9221], ["Ca", "4i", 0.2482, 0, 0.2358], ["Pt", "4i", 0.2718, 0, 0.6178], ["Al", "4i", 0.3181, 0, 0.4637], ["Al", "4i", 0.4019, 0, 0.9226], ["Al", "4i", 0.4597, 0, 0.7639]]}}, "values": {"formation_energy_eV_per_atom": -0.578, "energy_above_hull_meV_per_atom": 65, "cohesive_energy_eV_per_atom": 3.82, "band_gap_eV": 0.0, "states_at_fermi_level_per_eV_per_atom": 0.56, "unenhanced_sommerfeld_coefficient_mJ_per_K2_per_mol_of_atoms": 1.32, "density_g_per_cm3": 3.79, "volume_Å3_per_atom": 24.81, "magnetic_order": "none", "formation_energy_with_spin_orbit_eV_per_atom": -0.572, "band_gap_with_spin_orbit_eV": 0.0, "states_at_fermi_level_with_spin_orbit_per_eV_per_atom": 0.56, "dimensions_of_bonding": 3, "is_polar": false, "nearest_neighbours_Å": {"Pt–Al": 2.47, "Al–Al": 2.71, "Ca–Pt": 3.11, "Ca–Al": 3.17}, "neighbours": {"Ca1": "7 Al at 3.21 to 3.52 Å, 3 Pt (1 at 3.23 and 2 at 3.25 Å) and 3 Ca (1 at 3.57 and 2 at 3.77 Å)", "Ca2": "7 Al at 3.22 to 3.28 Å and 4 Ca (2 at 3.86 and 2 at 3.87 Å)", "Ca3": "2 Pt at 3.11 Å, 6 Al at 3.17 to 3.35 Å and 4 Ca (2 at 3.77 and 2 at 3.87 Å)", "Pt": "4 Al (2 at 2.47, 1 at 2.55 and 1 at 2.57 Å) and 5 Ca (2 at 3.11, 1 at 3.23 and 2 at 3.25 Å)", "Al1": "3 Pt (2 at 2.47 and 1 at 2.57 Å), 2 Al at 2.97 Å and 6 Ca (2 at 3.28, 2 at 3.33 and 2 at 3.52 Å)", "Al2": "2 Al at 2.71 and 2.73 Å (115° apart) and 7 Ca at 3.22 to 3.28 Å", "Al3": "1 Pt at 2.55 Å, 1 Al at 2.73 Å (Pt–Al–Al 114°) and 7 Ca at 3.17 to 3.35 Å"}, "lowest_mixture_of_other_formulas": [{"formula": "Ca2PtAl3", "space_group": "P6_3/mmc", "share_of_atoms": 0.756, "formation_energy_eV_per_atom": -0.747, "structure_is_from": "Alexandria"}, {"formula": "Ca8Al3", "space_group": "P-1", "share_of_atoms": 0.185, "formation_energy_eV_per_atom": -0.185, "structure_is_from": "the Materials Project"}, {"formula": "Ca5Pt2", "space_group": "C2/c", "share_of_atoms": 0.059, "formation_energy_eV_per_atom": -0.738, "structure_is_from": "the Materials Project"}], "energy_above_that_mixture_meV_per_atom": 65}, "notes_on_the_results": {"notes": ["No lower state came from starting with parallel or opposed spins."]}, "run_times": {"relaxation_and_ground_state": ["The learned potential PET-MAD, first guess at the structure, which DFT may not use (14 atoms): 9 s on 4 vCPUs (AMD EPYC).", "r²SCAN single point, 2 runs (14 atoms): 16 s (108 k-points, light settings) and 29 s (36 k-points, spin-polarised) on 4 vCPUs.", "r²SCAN single point, 10 runs: from 7 s (14 atoms, 120 k-points, light settings) to 31 s (28 atoms, 60 k-points, spin-polarised, light settings) on 16 vCPUs, summing to 2.8 min.", "r²SCAN relaxation, 2 runs (14 atoms, 7 steps): 21 s (120 k-points) and 29 s (288 k-points) on 16 vCPUs (AMD EPYC).", "r²SCAN single point with band energies (14 atoms, 144 k-points, bands at 232 k-points): 17 s on 16 vCPUs (AMD EPYC).", "r²SCAN single point with density of states (14 atoms, 100 k-points, 800-point k-mesh for the density of states): 14 s on 16 vCPUs (AMD EPYC).", "r²SCAN+SOC single point with density of states (14 atoms, 100 k-points, 800-point k-mesh for the density of states): 68 s on 16 vCPUs (AMD EPYC).", "Together these used 87 vCPU-minutes."]}}